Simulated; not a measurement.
{"formula": "Hf4MnPd15", "space_group": "P4/mmm", "property": "relaxed structure and formation energy", "method": {"name": "r²SCAN", "program": "dft", "known_error": "On magnetic metals in our tests, it missed measured formation enthalpies by 0.08 eV per atom and volumes by 2% on average. Its competing phases and elements may have used any of our builds. Put on one zero, their energies agreed within 0.13 meV per atom in nine of ten, but about one magnetic run in fifty ended in another state."}, "notes": ["A learned potential took the relaxation's first steps, and DFT finished it. No distortion of lower symmetry was looked for, except any that an order of spins or orbitals brings, so the crystal may be unstable against one.", "The values with spin–orbit coupling rest on a further run, with no atom moved and the spins started along c. All the others leave it out.", "The hull is built from a list of measured and predicted phases of these elements, in the same method. Most of those were relaxed by a learned potential and then loosely by DFT, which in a few left the potential's cell as it was.", "In our tests the cohesive energies of 22 transition metals missed by 0.4 eV per atom on average, and a compound carries its elements' errors in proportion.", "The states at the Fermi level are averaged over about 0.1 eV.", "A label such as Hf1 counts that element's sites, in the structure's order.", "The formation energy is relative to hcp Hf, antiferromagnetic δ-Mn (lower in r²SCAN than its usual form) and fcc Pd (ferromagnetic in r²SCAN, unlike the real metal; the moments lower that metal by about 10 meV per Pd atom).", "Our list of phases has no other structure of this formula, so none was compared.", "r²SCAN can give a metal moments that are too large, or that the real one lacks, and can choose the wrong order."], "caution": "Some of these results are doubtful; see the notes after them.", "values": {"formation_energy_eV_per_atom": -0.795, "energy_above_hull_meV_per_atom": 0, "cohesive_energy_eV_per_atom": 5.3, "band_gap_eV": 0.0, "states_at_fermi_level_per_eV_per_atom": 0.16, "unenhanced_sommerfeld_coefficient_mJ_per_K2_per_mol_of_atoms": 0.37, "density_g_per_cm3": 12.57, "volume_Å3_per_atom": 15.62, "magnetic_order": "ferromagnetic", "kind_of_order_is_decided_in_this_method": false, "net_moment_μB_per_formula_unit": 4.44, "formation_energy_with_spin_orbit_eV_per_atom": -0.793, "band_gap_with_spin_orbit_eV": 0.0, "states_at_fermi_level_with_spin_orbit_per_eV_per_atom": 0.16, "dimensions_of_bonding": 3, "is_polar": false, "nearest_neighbours_Å": {"Hf–Pd": 2.73, "Mn–Pd": 2.8, "Pd–Pd": 2.8}, "neighbours": {"Hf1 and Hf2": "12 Pd at 2.73 to 2.88 Å [cuboctahedron]", "Mn": "12 Pd (8 at 2.80 and 4 at 2.81 Å) [cuboctahedron]", "Pd1": "8 Pd at 2.80 Å and 4 Mn at 2.81 Å [cuboctahedron]", "Pd2, Pd3 and Pd4": "8 Pd at 2.80 to 2.81 Å and 4 Hf at 2.81 to 2.83 Å [cuboctahedron]", "Pd5": "2 Hf at 2.73 Å, 2 Mn at 2.80 Å and 8 Pd (2 at 2.80 and 6 at 2.81 Å) [cuboctahedron]", "Pd6": "4 Hf (2 at 2.79 and 2 at 2.88 Å) and 8 Pd (2 at 2.80 and 6 at 2.81 Å) [cuboctahedron]"}, "shortest_distances_of_other_pairs_Å": {"Hf–Mn": 3.85, "Hf–Hf": 3.97, "Mn–Mn": 3.97}, "lowest_mixture_of_other_formulas": [{"formula": "Hf3MnPd12", "space_group": "P4/mmm", "share_of_atoms": 0.8, "formation_energy_eV_per_atom": -0.771, "structure_is_from": "Alexandria"}, {"formula": "HfPd3", "space_group": "P6_3/mmc", "share_of_atoms": 0.2, "formation_energy_eV_per_atom": -0.881, "structure_is_from": "the Materials Project"}], "energy_above_that_mixture_meV_per_atom": -2}, "structure": {"cell": {"a": 3.971, "c": 19.811}, "sites": [["Hf", "2g", 0, 0, 0.1942], ["Hf", "2g", 0, 0, 0.3985], ["Mn", "1a", 0, 0, 0], ["Pd", "1c", 0.5, 0.5, 0], ["Pd", "2e", 0, 0.5, 0.5], ["Pd", "2h", 0.5, 0.5, 0.2], ["Pd", "2h", 0.5, 0.5, 0.4], ["Pd", "4i", 0, 0.5, 0.0995], ["Pd", "4i", 0, 0.5, 0.2997]], "relaxed_in": "r²SCAN", "before_relaxation": {"source": "a guess, made by putting other elements into another crystal's structure, and relaxing or resizing it with learned potentials", "space_group": "P4/mmm", "cell": {"a": 3.969, "c": 19.816}, "sites": [["Hf", "2g", 0, 0, 0.1946], ["Hf", "2g", 0, 0, 0.3986], ["Mn", "1a", 0, 0, 0], ["Pd", "1c", 0.5, 0.5, 0], ["Pd", "2e", 0, 0.5, 0.5], ["Pd", "2h", 0.5, 0.5, 0.2002], ["Pd", "2h", 0.5, 0.5, 0.4], ["Pd", "4i", 0, 0.5, 0.0997], ["Pd", "4i", 0, 0.5, 0.2999]]}}, "notes_on_the_results": {"notes": ["Another state ties with parallel spins, which are shown by convention.", "The relaxed crystal is itself among the listed phases, one built by analogy with a form of Ti₄MnPd₁₅.", "The magnetic order is undecided, since the lowest states are too close to rank with confidence."]}, "run_times": {"relaxation_and_ground_state": ["The learned potential PET-OMat, first guess at the structure, which DFT may not use (20 atoms): 9 s on 4 vCPUs (AMD EPYC).", "r²SCAN single point, 3 runs (20 atoms, spin-polarised): from 32 s (32 k-points) to 57 s (100 k-points, light settings) on 4 vCPUs (Intel Xeon), summing to 2.4 min.", "r²SCAN single point, 10 runs (spin-polarised): from 18 s (20 atoms, 128 k-points, light settings) to 4.2 min (80 atoms, 32 k-points, light settings) on 16 vCPUs, summing to 12 min.", "r²SCAN relaxation, 3 runs (spin-polarised): from 38 s (20 atoms, 128 k-points, 5 steps) to 6.2 min (40 atoms, 338 k-points, 4 steps) on 16 vCPUs (Intel Xeon), summing to 8.9 min.", "r²SCAN single point with band energies (20 atoms, 676 k-points, bands at 96 k-points, spin-polarised): 98 s on 16 vCPUs (Intel Xeon).", "r²SCAN single point with density of states (20 atoms, 50 k-points, 400-point k-mesh for the density of states, spin-polarised): 28 s on 16 vCPUs (Intel Xeon).", "r²SCAN+SOC single point with density of states (20 atoms, 50 k-points, 400-point k-mesh for the density of states): 2.0 min on 16 vCPUs (Intel Xeon).", "Together these used 6.9 vCPU-hours."]}}